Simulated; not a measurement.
{"formula": "NiFeTa4O12", "space_group": "Cmmm", "property": "infrared spectrum", "method": {"name": "r²SCAN+U (U = 2.4 eV on Ni and 2.5 eV on Fe), from the harmonic vibrations at Γ and the Born charges, with those charges from Berry phases, and with the electronic permittivity in HSE06", "program": "dft", "known_error": "In our tests of r²SCAN on 200 measured infrared and Raman lines of 41 crystals, half of the frequencies were within 1.6% and nine in ten within 7%, soft ones worst, but no intensity was compared with a measurement; none of those tests was on a magnet."}, "notes": ["By symmetry, the optical modes are 8Ag + 4B1g + 6B2g + 6B3g, seen in Raman spectra alone; 9B1u + 8B2u + 8B3u, seen in infrared spectra alone; and 2Au, seen in neither.", "Only a few kinds of bond are examined in naming a mode's motion, so it may also stretch others.", "The magnetic order has less symmetry than the atoms, and the modes are averaged over its domains, so any splitting that it causes is left out.", "The lines are at their harmonic, transverse frequencies. Stability away from Γ wasn't calculated. Intensities are areas, averaged over directions and for a mole of the formula as it's written. A relative one has the largest as 100, and is null where symmetry forbids the line. Brackets give the direction of the field that is absorbed. Only the main shares of the kinetic energy are given.", "The values leave out spin–orbit coupling.", "The remaining notes are on the crystal's structure and ground state.", "In our tests on oxides, the gap in r²SCAN with a U missed measured ones by 0.5 eV on average, and was about as often too wide as too narrow.", "r²SCAN+U can choose the wrong magnetic order, or give one to a crystal that really has none."], "caution": "Some of these results are doubtful; see the notes after them.", "values": {"infrared_active_lines": 25, "strongest_line_cm-1": 279, "its_intensity_km_per_mol": 7860, "total_intensity_km_per_mol": 27034, "highest_polar_longitudinal_frequency_cm-1": 875, "lines": [{"frequency_cm-1": 25, "symmetry": "B2g", "relative_intensity": null, "raman_active": true, "kinetic_energy": "Ta 99%"}, {"frequency_cm-1": 36, "symmetry": "B3g", "relative_intensity": null, "raman_active": true, "kinetic_energy": "Ta 99%"}, {"frequency_cm-1": 120, "symmetry": "B1u (∥ c)", "relative_intensity": 0, "raman_active": false, "kinetic_energy": "Ta 77%"}, {"frequency_cm-1": 130, "symmetry": "B3u (∥ a)", "relative_intensity": 2, "raman_active": false, "kinetic_energy": "Ta 37%, Ni 32%, Fe 21%"}, {"frequency_cm-1": 131, "symmetry": "B1g", "relative_intensity": null, "raman_active": true, "kinetic_energy": "O 100%"}, {"frequency_cm-1": 133, "symmetry": "B2u (∥ b)", "relative_intensity": 0, "raman_active": false, "kinetic_energy": "Fe 43%, Ta 35%, Ni 16%"}, {"frequency_cm-1": 167, "symmetry": "B2g", "relative_intensity": null, "raman_active": true, "kinetic_energy": "O 57%, Ta 43%"}, {"frequency_cm-1": 183, "symmetry": "B3g", "relative_intensity": null, "raman_active": true, "kinetic_energy": "Ta 71%, O 29%"}, {"frequency_cm-1": 190, "symmetry": "B2u (∥ b)", "relative_intensity": 2, "raman_active": false, "kinetic_energy": "Ni 55%, Fe 20%, Ta 19%"}, {"frequency_cm-1": 194, "symmetry": "Au", "relative_intensity": null, "raman_active": false, "kinetic_energy": "O 100%"}, {"frequency_cm-1": 197, "symmetry": "B3u (∥ a)", "relative_intensity": 17, "raman_active": false, "kinetic_energy": "Ta 34%, O 25%, Fe 22%"}, {"frequency_cm-1": 206, "symmetry": "B2g", "relative_intensity": null, "raman_active": true, "kinetic_energy": "O 50%, Ta 50%"}, {"frequency_cm-1": 209, "symmetry": "Ag", "relative_intensity": null, "raman_active": true, "kinetic_energy": "Ta 86%"}, {"frequency_cm-1": 211, "symmetry": "B3u (∥ a)", "relative_intensity": 33, "raman_active": false, "kinetic_energy": "O 47%, Fe 29%, Ni 18%"}, {"frequency_cm-1": 224, "symmetry": "B1g", "relative_intensity": null, "raman_active": true, "kinetic_energy": "O 100%"}, {"frequency_cm-1": 229, "symmetry": "B1u (∥ c)", "relative_intensity": 3, "raman_active": false, "kinetic_energy": "Fe 75%, Ta 20%"}, {"frequency_cm-1": 237, "symmetry": "Ag", "relative_intensity": null, "raman_active": true, "kinetic_energy": "Ta 98%"}, {"frequency_cm-1": 238, "symmetry": "B2u (∥ b)", "relative_intensity": 38, "raman_active": false, "kinetic_energy": "O 45%, Ta 31%, Ni 21%"}, {"frequency_cm-1": 243, "symmetry": "B2u (∥ b)", "relative_intensity": 12, "raman_active": false, "kinetic_energy": "O 41%, Ta 29%, Fe 28%"}, {"frequency_cm-1": 244, "symmetry": "B3g", "relative_intensity": null, "raman_active": true, "kinetic_energy": "O 76%, Ta 24%"}, {"frequency_cm-1": 246, "symmetry": "B1u (∥ c)", "relative_intensity": 0, "raman_active": false, "kinetic_energy": "Ni 79%, Ta 16%"}, {"frequency_cm-1": 246, "symmetry": "B3u (∥ a)", "relative_intensity": 0, "raman_active": false, "kinetic_energy": "Ta 39%, Ni 23%, Fe 22%"}, {"frequency_cm-1": 279, "symmetry": "B1u (∥ c)", "relative_intensity": 100, "raman_active": false, "kinetic_energy": "O 78%", "motion": "stretches Ta–O"}, {"frequency_cm-1": 308, "symmetry": "B2u (∥ b)", "relative_intensity": 0, "raman_active": false, "kinetic_energy": "O 99%"}, {"frequency_cm-1": 308, "symmetry": "B3u (∥ a)", "relative_intensity": 0, "raman_active": false, "kinetic_energy": "O 99%"}, {"frequency_cm-1": 319, "symmetry": "B1g", "relative_intensity": null, "raman_active": true, "kinetic_energy": "O 100%"}, {"frequency_cm-1": 402, "symmetry": "Au", "relative_intensity": null, "raman_active": false, "kinetic_energy": "O 100%"}, {"frequency_cm-1": 404, "symmetry": "B2g", "relative_intensity": null, "raman_active": true, "kinetic_energy": "O 93%"}, {"frequency_cm-1": 413, "symmetry": "B3g", "relative_intensity": null, "raman_active": true, "kinetic_energy": "O 95%", "motion": "stretches Fe–O"}, {"frequency_cm-1": 415, "symmetry": "B1u (∥ c)", "relative_intensity": 0, "raman_active": false, "kinetic_energy": "O 95%"}, {"frequency_cm-1": 426, "symmetry": "B3u (∥ a)", "relative_intensity": 4, "raman_active": false, "kinetic_energy": "O 93%"}, {"frequency_cm-1": 430, "symmetry": "B1g", "relative_intensity": null, "raman_active": true, "kinetic_energy": "O 100%"}, {"frequency_cm-1": 433, "symmetry": "B2u (∥ b)", "relative_intensity": 1, "raman_active": false, "kinetic_energy": "O 93%", "motion": "stretches Fe–O"}, {"frequency_cm-1": 439, "symmetry": "B2g", "relative_intensity": null, "raman_active": true, "kinetic_energy": "O 100%", "motion": "stretches Ta–O"}, {"frequency_cm-1": 454, "symmetry": "B3g", "relative_intensity": null, "raman_active": true, "kinetic_energy": "O 100%", "motion": "stretches Ta–O"}, {"frequency_cm-1": 467, "symmetry": "Ag", "relative_intensity": null, "raman_active": true, "kinetic_energy": "O 98%"}, {"frequency_cm-1": 494, "symmetry": "B3u (∥ a)", "relative_intensity": 30, "raman_active": false, "kinetic_energy": "O 93%", "motion": "stretches Ta–O and Fe–O"}, {"frequency_cm-1": 505, "symmetry": "B2u (∥ b)", "relative_intensity": 35, "raman_active": false, "kinetic_energy": "O 92%", "motion": "stretches Ta–O"}, {"frequency_cm-1": 523, "symmetry": "Ag", "relative_intensity": null, "raman_active": true, "kinetic_energy": "O 93%"}, {"frequency_cm-1": 542, "symmetry": "B1u (∥ c)", "relative_intensity": 7, "raman_active": false, "kinetic_energy": "O 100%", "motion": "stretches Ta–O"}, {"frequency_cm-1": 572, "symmetry": "B2g", "relative_intensity": null, "raman_active": true, "kinetic_energy": "O 100%", "motion": "stretches Ta–O"}, {"frequency_cm-1": 573, "symmetry": "B2u (∥ b)", "relative_intensity": 28, "raman_active": false, "kinetic_energy": "O 100%", "motion": "stretches Ta–O"}, {"frequency_cm-1": 574, "symmetry": "B3u (∥ a)", "relative_intensity": 27, "raman_active": false, "kinetic_energy": "O 99%", "motion": "stretches Ta–O"}, {"frequency_cm-1": 578, "symmetry": "B3g", "relative_intensity": null, "raman_active": true, "kinetic_energy": "O 100%", "motion": "stretches Ta–O"}, {"frequency_cm-1": 626, "symmetry": "B1u (∥ c)", "relative_intensity": 0, "raman_active": false, "kinetic_energy": "O 100%", "motion": "stretches Ta–O"}, {"frequency_cm-1": 638, "symmetry": "Ag", "relative_intensity": null, "raman_active": true, "kinetic_energy": "O 100%", "motion": "stretches Ta–O"}, {"frequency_cm-1": 673, "symmetry": "Ag", "relative_intensity": null, "raman_active": true, "kinetic_energy": "O 97%", "motion": "stretches Ta–O and Fe–O"}, {"frequency_cm-1": 680, "symmetry": "Ag", "relative_intensity": null, "raman_active": true, "kinetic_energy": "O 97%", "motion": "stretches Ta–O"}, {"frequency_cm-1": 691, "symmetry": "B1u (∥ c)", "relative_intensity": 0, "raman_active": false, "kinetic_energy": "O 95%", "motion": "stretches Ta–O"}, {"frequency_cm-1": 865, "symmetry": "B1u (∥ c)", "relative_intensity": 2, "raman_active": false, "kinetic_energy": "O 100%", "motion": "stretches Ta–O"}, {"frequency_cm-1": 888, "symmetry": "Ag", "relative_intensity": null, "raman_active": true, "kinetic_energy": "O 99%", "motion": "stretches Ta–O"}]}, "structure": {"cell": {"a": 6.704, "b": 6.733, "c": 9.158}, "sites": [["Ni", "2a", 0, 0, 0], ["Fe", "2c", 0.5, 0, 0.5], ["Ta", "4k", 0, 0, 0.3296], ["Ta", "4l", 0, 0.5, 0.1676], ["O", "4h", 0.189, 0, 0.5], ["O", "4i", 0, 0.3107, 0], ["O", "8n", 0, 0.2935, 0.32], ["O", "8o", 0.2033, 0, 0.1745]], "relaxed_in": "r²SCAN+U (U = 2.4 eV on Ni and 2.5 eV on Fe)", "starting_structure": "a guess, made by putting other elements into another crystal's structure, and relaxing or resizing it with learned potentials"}, "ground_state": {"method": "r²SCAN+U", "program": "dft", "energy_above_hull_meV_per_atom": 1, "magnetic_order": "antiferromagnetic"}, "notes_on_the_results": {"notes": ["Those differ slightly, which adds to the error of any difference between the runs, and can by itself fail a check.", "The field's k-mesh was a little too coarse. So HSE06's response is corrected by half of the change that PBEsol+U shows from that mesh to a converged one, since HSE06's electronic permittivity changed by about that share in our tests. Uncorrected, the mean electronic permittivity is 4.80. In our tests HSE06's electronic permittivity was 5% below the measured one in MnO, and 7 to 25% below PBEsol+U's in four oxides.", "The Born charges, as means over directions and each element's atoms, are 2.30 for Ni, 2.37 for Fe, 7.35 for Ta and −2.84 for O. A line's dipole needn't follow from the mean Born charges, since their principal values run from 1.95 to 3.12 for Fe and from −5.32 to −1.20 for O."]}, "run_times": {"this_property": ["r²SCAN+U finite-difference Γ-point phonons with their ground state (36 atoms, 32 k-points, spin-polarised): 2.0 h on 16 vCPUs (Intel Xeon).", "r²SCAN+U single point with Berry-phase polarisation, 61 runs (36 atoms, 72 k-points, spin-polarised): 43 s to 4.9 min each on 16 vCPUs, summing to 2.3 h.", "HSE06 single point (36 atoms, 12 k-points, spin-polarised): 11 min on 16 vCPUs (Intel Xeon).", "HSE06 DFPT permittivity and Born charges with their ground state (36 atoms, 12 k-points, spin-polarised): 38 min on 32 vCPUs (AMD EPYC).", "PBEsol+U single point, 2 runs (36 atoms, 24 k-points, spin-polarised): 37 to 58 s each on 4 vCPUs (AMD EPYC).", "PBEsol+U single point (36 atoms, 90 k-points, spin-polarised): 39 s on 16 vCPUs (Intel Xeon).", "PBEsol+U search for the lowest filling of the orbitals (36 atoms, 6 k-points, spin-polarised, light settings): 1.8 min on 4 vCPUs (AMD EPYC).", "PBEsol+U single point with band energies, 2 runs (36 atoms, 90 k-points, spin-polarised): 84 s (bands at 47 k-points) and 2.0 min (bands at 72 k-points) on 16 vCPUs (Intel Xeon).", "PBEsol+U DFPT permittivity and Born charges with their ground state (36 atoms, 12 k-points, spin-polarised): 7.0 min on 16 vCPUs (Intel Xeon).", "PBEsol+U DFPT permittivity and Born charges with their ground state (36 atoms, 32 k-points, further k-points of its own for the field's response, spin-polarised): 5.3 min on 16 vCPUs (Intel Xeon).", "Together these used 96 vCPU-hours."]}}